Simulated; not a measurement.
{"property": "binding of a point defect to a dislocation", "host": "Si", "host_structure": "diamond-cubic", "dislocation": "30° Shockley partial", "burgers_vector": "1/6⟨112⟩, 2.22 Å long", "line": "⟨110⟩", "glide_plane": "{111}", "form": "glide set, with its core atoms paired along the line", "defect": "Ge in place of Si", "series": ["Substitutes for Si, and its vacancy, at the 30° Shockley partial in Si, by defect", "Ge in place of Si at the dislocations of Si, by dislocation", "Substitutional Ge at the 30° Shockley partial in diamond-cubic elements, by host"], "definition": "The defect's energy in the perfect crystal less that at its best place found at the core, each over the same cell without it, so that a positive value means attraction. The defect is defined by the atoms added and removed, and may take any shape. The main value has the Fermi level at the middle of each method's own gap, and on each side the charge that HSE06 makes stable there, among those found. The cores' own bands keep their filling.", "cell": "A periodic cell of 576 atoms, 15.4 Å long along the line, has two straight dislocations of opposite sign, joined by a ribbon of intrinsic stacking fault. Each lies 18 Å from the nearest other, and the cell was strained to cancel its mean stress, except along the line. One dislocation takes the defect.", "method": "Plane-wave PAW DFT in our DFT code, at 0 K, with no vibrations or spin–orbit coupling. Every run has a cutoff of 330 eV (the middle of its fade, and below the program's default for many elements) and Gaussian smearing of 0.01 eV. r²SCAN relaxed the structures, at its own lattice. The values in HSE06 and a dielectric-dependent r²SCAN hybrid (8.5% exact exchange, which is 1/ε∞ in r²SCAN) are single points on those. Each supercell's energy follows our DFT code's search for lower electronic states, magnetic ones included. The reference is a perfect supercell of 576 atoms with the same length along the line. Forces are under 0.02 eV/Å, at the k-point (¼, ¼, ¼). Charged cells have Kumagai and Oba's correction, with r²SCAN's static permittivity (a mean of 11.7), and the two cells are aligned by the potential at the atoms farthest from the cores. A charge counts only where our own test finds its carriers bound to the defect, and not spread through the cell or along a core. A carrier that only a hybrid's own relaxation would trap is missed.", "search": "At the core the learned potential PET-MAD made 79 relaxations, from unlike sites and from random leaps. At each charge of the main search another learned potential relaxed 59 starts. DFT relaxed 13 structures: the lowest of those and some sites picked for their strain or bonding, and at other charges its own lowest and some with a bond opened. The perfect crystal was searched likewise, with 3 in DFT.", "known_errors": "This kind of calculation missed its small check against measurements. In Si, r²SCAN binds neutral O 44% and neutral B 90% more strongly than measured, and neutral Au 53% more weakly, though measurements average over sites. A weaker check of sites, mostly against images of nitride alloys, passed with 9 of 10: in eight cases in GaN, AlN and diamond (four from one experiment) r²SCAN puts the solute on the observed side of the core, as its size alone would, and in GaN it picks the dislocation that gathers more Al, but not the one that gathers more Mg. Binding energies in other hosts, and the charge levels, are unchecked. In 15 repeats, a cell with 1.8 times the atoms changed r²SCAN's binding by 0.025 eV (3%) on average, and by up to 0.08 eV (20%) for a charged dopant in GaAs. In 5, a longer line changed it by 0.016 eV (1%) on average. In 29 random cases, two searches from different seeds, one twice as wide and neither with exchanges of atoms, gave main values within 0.05 eV in 25. For a vacancy and an interstitial in SiC they differed by 0.6 and 0.7 eV (19 and 66%). In 6 cases the energy at some charge differed by over 0.1 eV, so the other charges and the levels are less sure. On 67 bindings in 14 semiconductors, r²SCAN in VASP differed by 0.024 eV (2%) on average, and at most by 0.18 eV (43%), for Cu in InP. That leaves out five in which VASP ended in another spin state, and those in which it gave no value. In 58 tests of r²SCAN, PBEsol and RPBE on small cells, these settings gave forces within 0.5% of those at 600 eV with the default cores.", "charge": {"at_the_core": 0, "in_the_perfect_crystal": 0}, "binding_energy_eV": {"r²SCAN": 0.06, "HSE06": 0.06, "dielectric-dependent r²SCAN hybrid": 0.06}, "agreement": "All find attraction. They span 0.00 eV, or 0% of their mean size.", "by_charge": {"+2": {"r²SCAN at the core": "leaves holes in a band", "r²SCAN in the perfect crystal": "leaves holes in a band"}, "0": {"r²SCAN at the core": "4 Si at 2.37–2.48 Å, 0.0 μB", "r²SCAN in the perfect crystal": "4 Si at 2.39 Å, 0.0 μB", "binding_eV": {"r²SCAN": 0.06, "HSE06": 0.06}}, "−2": {"r²SCAN at the core": "leaves electrons in a band", "r²SCAN in the perfect crystal": "leaves electrons in a band"}}, "charge_levels": {"about": "Transitions between the charges that count, in eV above the perfect crystal's valence edge, so with no shallow, hydrogen-like ones. HSE06 has only the charges that r²SCAN makes stable in or near its gap, at the core or in the crystal. The core's are given only within the window in which the clean core stays neutral, as judged by the clean array's bands and by opening a bond to trap two carriers.", "r²SCAN": {"crystal's_gap": 0.77, "in_the_perfect_crystal": "none found", "window": [0.14, 0.73], "at_the_core": "none found", "binding_eV_with_the_Fermi_level_at_the_window's_ends": [0.06, 0.06]}, "HSE06": {"crystal's_gap": 1.15, "in_the_perfect_crystal": "none found", "window": [0.16, 1.11], "at_the_core": "none found", "binding_eV_with_the_Fermi_level_at_the_window's_ends": [0.06, 0.06]}}, "by_place": {"about": "r²SCAN's binding at each unlike place that it relaxed, with the charge 0 there and in the perfect crystal.", "columns": ["x from the core's middle (Å)", "y", "the clean site's volume (% over the crystal's)", "nearest atoms", "binding (eV)"], "rows": [[-0.5, -3.3, 3.7, "4 Si at 2.37–2.48 Å", 0.06], [-0.5, -3.2, 5.3, "4 Si at 2.37–2.48 Å", 0.06], [1.7, -2.5, 5.3, "4 Si at 2.41–2.45 Å", 0.05], [-1.9, -0.2, 8.3, "4 Si at 2.41–2.42 Å", 0.04], [0.1, 0.8, 1.1, "4 Si at 2.34–2.50 Å", 0.02], [-9.5, -8.8, 0.1, "4 Si at 2.39–2.40 Å", 0.0, "between the dislocations"], [-1.1, 3.9, -5.0, "4 Si at 2.34–2.39 Å", -0.06]]}, "structures_in_r²SCAN": {"about": "Of the main states. Atoms are given in Å from the guest, with z along the line, and at the core y normal to {111}. The crystal's nearest neighbours are 2.36 Å apart. A Löwdin charge depends on its basis, and suits only a comparison of the two places.", "clean_core": {"period_ang": 7.7, "in_7.70_ang_of_line": {"rings_of_3_4_5_or_7_atoms": {"5": 3}, "atoms_without_their_four_usual_neighbours": {}}, "shortest_and_longest_bonds_ang": {"Si–Si": [2.31, 2.46]}, "least_and_greatest_bond_angle_deg": [90, 126]}, "at_the_core": {"ang_from_the_core's_middle": 3.3, "side": "away from the extra half-plane (stretched)", "clean_site's_Voronoi_volume_percent_over_the_crystal's": 3.7, "clean_site's_neighbours": {"Si": 4}, "electron's_potential_energy_at_the_clean_site_over_the_far_atoms'_eV": -0.22, "nearest_atoms": "4 Si at 2.37–2.48 Å", "ang_off_its_site": 0.01, "host_atoms_that_moved_over_0.3_bonds": 0, "Lowdin_charge_e": -0.08, "moment_added_to_the_cell_muB": 0.0, "atoms": ["Ge 0.00 0.00 0.00", "Si -1.21 0.77 1.88", "Si -0.02 -2.43 0.07", "Si 2.32 0.73 0.38", "Si -1.24 0.76 -2.01", "Si -1.36 3.10 1.42", "Si 3.41 -0.09 -1.54", "Si -0.02 0.01 -3.84", "Si 1.11 -3.22 -1.82", "Si -0.02 0.01 3.87", "Si -3.44 -0.06 1.79", "Si -2.26 -3.22 -0.03", "Si 1.10 -3.21 2.04", "Si -3.45 -0.08 -2.06", "Si 2.65 3.06 0.75", "Si 3.39 -0.08 2.33", "Si 0.59 4.06 0.44", "Si -1.52 3.08 -2.34", "Si 2.25 0.74 -3.45"]}, "in_the_perfect_crystal": {"nearest_atoms": "4 Si at 2.39 Å", "ang_off_its_site": 0.0, "host_atoms_that_moved_over_0.3_bonds": 0, "Lowdin_charge_e": -0.08, "moment_added_to_the_cell_muB": 0.0, "relaxation_volume_from_the_cell's_pressure_ang3": 2.2, "atoms": ["Ge 0.00 0.00 0.00", "Si 1.13 -0.80 1.95", "Si 1.13 -0.80 -1.95", "Si 0.00 2.39 0.00", "Si -2.26 -0.80 0.00", "Si 0.00 0.00 3.86", "Si 0.00 0.00 -3.86", "Si -3.34 0.00 -1.93", "Si -3.34 0.00 1.93", "Si 1.11 -3.15 1.93", "Si 1.11 -3.15 -1.93", "Si 3.34 0.00 1.93", "Si 3.34 0.00 -1.93", "Si 2.23 3.15 0.00", "Si -1.11 3.15 -1.93", "Si -2.23 -3.15 0.00", "Si -1.11 3.15 1.93"]}}, "run_times": ["r²SCAN relaxation of the host alone in the dipole's cell, with a search for lower electronic states, in our DFT code (576 atoms): 293 s on 32 vCPUs (AMD EPYC).", "a search of a defect's sites and shapes, with the learned potential PET-MAD, 2 runs (576 atoms): 181 to 204 s each on 16 vCPUs (AMD EPYC, Intel Xeon).", "r²SCAN relaxation of the defect in the dipole's cell, with a search for lower electronic states, in our DFT code, 13 runs (576 atoms): 350 to 621 s each on 32 vCPUs (AMD EPYC).", "relaxations with a learned potential, and not DFT, 6 runs (576 atoms): 3 to 9 s each on one shared H100.", "HSE06 single point of the defect in the dipole's cell, with a search for lower electronic states, in our DFT code (576 atoms): 43 s on one H200.", "HSE06 single point of the host alone in the dipole's cell, with a search for lower electronic states, in our DFT code (576 atoms): 46 s on one H100.", "r²SCAN relaxation of carriers that the clean core traps, in the dipole's cell, with a search for lower electronic states, in our DFT code, 2 runs (576 atoms): 335 to 360 s each on 32 vCPUs (AMD EPYC).", "dielectric-dependent r²SCAN hybrid single point of the defect in the dipole's cell, with a search for lower electronic states, in our DFT code (576 atoms): 56 s on one H200.", "dielectric-dependent r²SCAN hybrid single point of the host alone in the dipole's cell, with a search for lower electronic states, in our DFT code (576 atoms): 57 s on one H200.", "r²SCAN relaxation of the host alone in the perfect supercell, with a search for lower electronic states, in our DFT code (576 atoms): 321 s on 32 vCPUs (AMD EPYC).", "r²SCAN relaxation of the defect in the perfect supercell, with a search for lower electronic states, in our DFT code, 3 runs (576 atoms): 422 to 537 s each on 32 vCPUs (AMD EPYC).", "HSE06 single point of the defect in the perfect supercell, with a search for lower electronic states, in our DFT code (576 atoms): 42 s on one H200.", "HSE06 single point of the host alone in the perfect supercell, with a search for lower electronic states, in our DFT code (576 atoms): 47 s on one H100.", "dielectric-dependent r²SCAN hybrid single point of the defect in the perfect supercell, with a search for lower electronic states, in our DFT code (576 atoms): 61 s on one H200.", "dielectric-dependent r²SCAN hybrid single point of the host alone in the perfect supercell, with a search for lower electronic states, in our DFT code (576 atoms): 56 s on one H200."]}